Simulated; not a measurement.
{"formula": "Sc3SbPO", "space_group": "P2_1/m", "property": "electric field gradients and quadrupole couplings", "method": {"name": "r²SCAN", "program": "dft", "known_error": "In our tests on 74 crystals, 83 quadrupole couplings of various elements lay typically 10% from the measured ones, and within 25% four times in five, though small ones can be far off."}, "notes": ["The gradients are for atoms at rest. Vzz is the tensor's principal value of largest size. A coupling is the size of eQVzz/h, for the isotope's tabulated quadrupole moment Q (Stone, IAEA, INDC(NDS)-0833, 2021). A site's number counts its element's sites in the structure's order.", "Spin–orbit coupling is left out, which can move the gradients at and beside Sb. In our tests it moved some heavy elements' by next to nothing, and Bi's in Bi₂Se₃ by over half."], "caution": "Some of these results are doubtful; see the notes after them.", "structure": {"cell": {"a": 8.081, "b": 3.811, "c": 8.228, "beta": 101.79}, "sites": [["Sc", "2e", 0.0753, 0.25, 0.3501], ["Sc", "2e", 0.3399, 0.25, 0.9851], ["Sc", "2e", 0.623, 0.25, 0.3447], ["Sb", "2e", 0.6748, 0.25, 0.7179], ["P", "2e", 0.1521, 0.25, 0.6716], ["O", "2e", 0.5923, 0.25, 0.0881]], "relaxed_in": "r²SCAN", "starting_structure": "a calculated one from the Alexandria database"}, "values": {"sites": {"Sc1": {"Vzz_1e21_V_per_m2": 3.17, "asymmetry": 0.06, "isotope": "45Sc", "quadrupole_coupling_size_MHz": 16.9, "highest_NQR_line_MHz": 3.61}, "Sc2": {"Vzz_1e21_V_per_m2": 4.02, "asymmetry": 0.54, "isotope": "45Sc", "quadrupole_coupling_size_MHz": 21.4, "highest_NQR_line_MHz": 4.44}, "Sc3": {"Vzz_1e21_V_per_m2": -2.94, "asymmetry": 0.11, "isotope": "45Sc", "quadrupole_coupling_size_MHz": 15.7, "highest_NQR_line_MHz": 3.35}, "Sb": {"Vzz_1e21_V_per_m2": 8.27, "asymmetry": 0.42, "Vzz_axis": "at 77° to its shortest bond (to Sc)", "isotope": "121Sb", "quadrupole_coupling_size_MHz": 109, "highest_NQR_line_MHz": 31.6}, "P": {"Vzz_1e21_V_per_m2": 0.84, "asymmetry": 0.73}, "O": {"Vzz_1e21_V_per_m2": 0.53, "asymmetry": 0.75, "isotope": "17O", "quadrupole_coupling_size_MHz": 0.325, "highest_NQR_line_MHz": 0.09}}}, "ground_state": {"method": "r²SCAN", "program": "dft", "energy_above_hull_meV_per_atom": 94, "magnetic_order": "none"}, "notes_on_the_results": {"notes": ["By Löwdin's projections, Sb's p orbital along the axis of Vzz holds 1.41 electrons, and the two across it 1.38 each on average. These counts move charge from anions to cations, so they compare only between sites with like neighbours, and to about 0.03 electron. In our tests an imbalance of under 0.2 electron followed the gradient poorly.", "At Sc1, Sc2, Sc3, P and O, a coarser mesh of k-points may change the gradient by up to a quarter, or by 0.04 × 10²¹ V/m² where it is small."]}, "run_times": {"this_property": ["r²SCAN single point with electric field gradients, 2 runs (12 atoms): 10 s (350 k-points) and 14 s (780 k-points) on 16 vCPUs (AMD EPYC).", "r²SCAN single point (12 atoms, 350 k-points): 10 s on 16 vCPUs (AMD EPYC).", "Together these used 9.1 vCPU-minutes."]}}